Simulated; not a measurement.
{"formula": "Ti4RuRh3", "space_group": "P4/mmm", "property": "relaxed structure and formation energy", "method": {"name": "r²SCAN", "program": "dft", "known_error": "On alloys and other crystals with few anions or none in our tests, it missed measured formation enthalpies by 0.05 eV per atom and volumes by 1.5% on average."}, "notes": ["A learned potential took the relaxation's first steps, and DFT finished it. No distortion of lower symmetry was looked for, except any that an order of spins or orbitals brings, so the crystal may be unstable against one.", "The hull is built from a list of measured and predicted phases of these elements, in the same method. Most of those were relaxed by a learned potential and then loosely by DFT, which in a few left the potential's cell as it was.", "In our tests the cohesive energies of 22 transition metals missed by 0.4 eV per atom on average, and a compound carries its elements' errors in proportion.", "The states at the Fermi level are averaged over about 0.1 eV.", "A label such as Ti1 counts that element's sites, in the structure's order.", "The formation energy is relative to ω-Ti (lower in r²SCAN than its usual form), hcp Ru and fcc Rh.", "Our list of phases has no other structure of this formula, so none was compared."], "structure": {"cell": {"a": 3.118, "c": 12.057}, "sites": [["Ti", "2g", 0, 0, 0.124], ["Ti", "2g", 0, 0, 0.3751], ["Ru", "1c", 0.5, 0.5, 0], ["Rh", "1d", 0.5, 0.5, 0.5], ["Rh", "2h", 0.5, 0.5, 0.2511]], "relaxed_in": "r²SCAN", "before_relaxation": {"source": "a calculated one from the Alexandria database", "space_group": "P4/mmm", "cell": {"a": 3.136, "c": 12.126}, "sites": [["Ti", "2g", 0, 0, 0.1238], ["Ti", "2g", 0, 0, 0.3752], ["Ru", "1c", 0.5, 0.5, 0], ["Rh", "1d", 0.5, 0.5, 0.5], ["Rh", "2h", 0.5, 0.5, 0.2505]]}}, "values": {"formation_energy_eV_per_atom": -0.79, "energy_above_hull_meV_per_atom": 31, "cohesive_energy_eV_per_atom": 5.96, "band_gap_eV": 0.0, "states_at_fermi_level_per_eV_per_atom": 0.94, "unenhanced_sommerfeld_coefficient_mJ_per_K2_per_mol_of_atoms": 2.21, "density_g_per_cm3": 8.52, "volume_Å3_per_atom": 14.65, "magnetic_order": "none", "dimensions_of_bonding": 3, "is_polar": false, "nearest_neighbours_Å": {"Ti–Rh": 2.66, "Ti–Ru": 2.66}, "neighbours": {"Ti1": "4 Ru at 2.66 Å, 4 Rh at 2.68 Å and 6 Ti (1 at 2.99, 1 at 3.03 and 4 at 3.12 Å)", "Ti2": "8 Rh (4 at 2.66 and 4 at 2.67 Å) and 6 Ti (1 at 3.01, 1 at 3.03 and 4 at 3.12 Å)", "Ru": "8 Ti at 2.66 Å, 2 Rh at 3.03 Å and 4 Ru at 3.12 Å", "Rh1": "8 Ti at 2.67 Å and 6 Rh (2 at 3.00 and 4 at 3.12 Å)", "Rh2": "8 Ti (4 at 2.66 and 4 at 2.68 Å), 5 Rh (1 at 3.00 and 4 at 3.12 Å) and 1 Ru at 3.03 Å"}, "lowest_mixture_of_other_formulas": [{"formula": "TiRh", "space_group": "Cmcm", "share_of_atoms": 0.75, "formation_energy_eV_per_atom": -0.814, "structure_is_by_analogy": true}, {"formula": "TiRu", "space_group": "Pm-3m", "share_of_atoms": 0.25, "formation_energy_eV_per_atom": -0.839, "structure_is_from": "the Materials Project"}], "energy_above_that_mixture_meV_per_atom": 31}, "notes_on_the_results": {"notes": ["No lower state came from starting with parallel or opposed spins."]}, "run_times": {"relaxation_and_ground_state": ["The learned potential PET-MAD, first guess at the structure, which DFT may not use (8 atoms): 12 s on 4 vCPUs (AMD EPYC).", "r²SCAN single point, 19 runs: from 4 s (8 atoms, 256 k-points, light settings) to 66 s (8 atoms, 256 k-points, spin-polarised, light settings) on 4 vCPUs (AMD EPYC), summing to 10 min.", "r²SCAN single point (16 atoms, 128 k-points, spin-polarised, light settings): 19 s on 16 vCPUs (AMD EPYC).", "r²SCAN relaxation (8 atoms, 288 k-points, 7 steps): 42 s on 4 vCPUs (AMD EPYC).", "r²SCAN relaxation (8 atoms, 726 k-points, 5 steps): 52 s on 16 vCPUs (Intel Xeon).", "r²SCAN single point with band energies (8 atoms, 392 k-points, bands at 198 k-points): 37 s on 4 vCPUs (Intel Xeon).", "Together these used 66 vCPU-minutes."]}}